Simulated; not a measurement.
{"formula": "C5H13NO", "space_group": "P2_12_12_1", "property": "orbital make-up of the electronic states", "method": {"name": "r²SCAN+rVV10, with Löwdin's projections of the states", "program": "our DFT code", "known_error": "In our tests on 61 crystals, our DFT code and VASP agreed within 0.05 eV on a centre and 1 point on a share nine times in ten, but another choice of orbitals often changes a share by 10 to 60% of itself, and typically moves a centre by 0.1 eV, or by 0.3 for an early metal's d and 0.7 for a metal's p."}, "notes": ["Our DFT code projects the states on free atoms' orbitals, made orthogonal by Löwdin's method, and our own script averages over energy, so counts and shares are approximate.", "A shell's centre is the mean energy of the middle 80% of its filled states, over all its element's atoms, and its marks are the means around their 10% and 90% points. Its count includes its share of the bonds, so a formally empty shell has one too.", "Energies are from the valence-band top, and states are counted down to −12 eV. A shell may have gaps between its marks, so its centre is a mean and needn't be a level. Weight in a distant band can pull a mark far out, and the centre too.", "The shares of the highest filled and the lowest empty state are means over any states that are degenerate with them. Those within 0.3 eV can differ, since a flatter band nearby can outweigh that state.", "The remaining notes are on the crystal's structure and ground state.", "In a crystal of molecules, the gap in r²SCAN+rVV10 was typically 35 to 45% narrower than by G₀W₀ in our tests."], "caution": "Some of these results are doubtful; see the notes after them.", "structure": {"cell": {"a": 4.688, "b": 8.506, "c": 14.836}, "sites": [["C", "4a", 0.1427, 0.245, 0.3512], ["C", "4a", 0.1549, 0.5284, 0.4021], ["C", "4a", 0.2233, 0.3086, 0.8833], ["C", "4a", 0.2161, 0.4839, 0.4999], ["C", "4a", 0.226, 0.5937, 0.8359], ["H", "4a", -0.0058, 0.6035, 0.8478], ["H", "4a", 0.0081, 0.8097, 0.6066], ["H", "4a", 0.0536, 0.5256, 0.0108], ["H", "4a", 0.0771, 0.0325, 0.1084], ["H", "4a", 0.0912, 0.7549, 0.1534], ["H", "4a", 0.084, 0.0592, 0.275], ["H", "4a", 0.1173, 0.4755, 0.7208], ["H", "4a", 0.1192, 0.3726, 0.5199], ["H", "4a", 0.1356, 0.5742, 0.5455], ["H", "4a", 0.1942, 0.2049, 0.4193], ["H", "4a", 0.1851, 0.7782, 0.4294], ["H", "4a", 0.2314, 0.3544, 0.204], ["H", "4a", 0.2636, 0.2692, 0.8145], ["O", "4a", 0.2437, 0.1364, 0.2865], ["N", "4a", 0.2197, 0.4537, 0.2421]], "relaxed_in": "r²SCAN+rVV10", "starting_structure": "a measured one from the Crystallography Open Database"}, "values": {"filled_shells": {"C 2p": {"electrons_per_atom": 3.0, "centre_eV": -4.2, "lower_mark_eV": -7.9, "upper_mark_eV": -1.9}, "H 1s": {"electrons_per_atom": 0.7, "centre_eV": -4.84, "lower_mark_eV": -10.1, "upper_mark_eV": -1.7}, "O 2p": {"electrons_per_atom": 4.8, "centre_eV": -2.97, "lower_mark_eV": -7.2, "upper_mark_eV": -0.2}, "N 2p": {"electrons_per_atom": 4.1, "centre_eV": -3.8, "lower_mark_eV": -7.3, "upper_mark_eV": -0.1}}, "shares_within_0.3_eV_of_the_valence_band_top_percent": {"N 2p": 46, "O 2p": 27, "H 1s": 12, "C 2p": 10, "the rest": 5}, "shares_within_0.3_eV_of_the_conduction_band_bottom_percent": {"H 1s": 42, "C 2p": 17, "O 2p": 1, "N 2p": 1, "the rest": 40}, "shares_of_the_highest_filled_state_percent": {"N 2p": 43, "O 2p": 30, "H 1s": 12, "C 2p": 10, "the rest": 5}, "shares_of_the_lowest_empty_state_percent": {"H 1s": 41, "C 2p": 18, "O 2p": 1, "N 2p": 1, "the rest": 40}}, "ground_state": {"method": "r²SCAN+rVV10", "program": "our DFT code", "energy_above_hull_meV_per_atom": 81, "magnetic_order": "none"}, "notes_on_the_results": {"notes": ["What a shell has below the lowest energy that is counted, as in the 2s bands of N, O and F, is left out, so its count can be short. That limit may run through a band here, so the marks and centres of H 1s may depend on it.", "The rest of the states lies in shells that aren't named, such as most elements' outer s, or in no orbital, as between the atoms. At the conduction-band bottom it is so large that the named shells are a poor description.", "The remaining notes are on the crystal's structure and ground state.", "Its volume ends 8% smaller than in the measured structure from which it began. The calculation leaves out thermal and zero-point expansion.", "Another structure of this formula, a measured one (COD 2208367) in space group P2_1/c, made of separate C₅H₁₁N and H₂O groups, lies 19 meV per atom below the crystal."]}, "run_times": {"this_property": ["Our DFT code, r²SCAN+rVV10 single point with density of states (80 atoms, 54 k-points, 336-point k-mesh for the density of states): 1.8 min on 16 vCPUs (AMD EPYC)."]}}